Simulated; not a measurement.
{"formula": "CaH2", "space_group": "Pnma", "property": "point defect", "of": {"defect": "H vacancy", "site": ["H", "4c", 0.3557, 0.25, 0.4278]}, "method": {"name": "r²SCAN supercell at one k-point, searched from several starting structures in PBEsol, corrected for its size, and set against HSE06's band edges", "program": "VASP 6.6.1, with our DFT code for the band edges and the permittivity, and pydefect 0.10.1 for the correction", "known_error": "Seven anion vacancies' levels were 0.6 eV from measured ones on average; formation energies were 0.5 eV off for Schottky and Frenkel pairs, nearly all in halides, and a like calculation of neutral oxygen vacancies was 0.8 eV off."}, "notes": ["The remaining notes are on the crystal's structure and ground state.", "The gap in r²SCAN is typically 20 to 30% too narrow, by our tests."], "caution": "Some of these results are doubtful; see the notes after them.", "values": {"host_band_gap_eV": 4.05, "stable_charges": [1, 0, -1], "further_charges_may_be_stable": true, "transition_levels": [{"charges": "+1/0", "above_valence_band_eV": 2.73, "below_conduction_band_eV": 1.32}, {"charges": "0/-1", "above_valence_band_eV": 3.97, "below_conduction_band_eV": 0.08}], "formation_energy_with_fermi_level_at_valence_band_top_eV": {"+1": -2.32, "0": 0.41, "-1": 4.39}, "formation_energy_with_fermi_level_in_mid_gap_eV": -0.29, "growth_for_these_energies": {"favours_the_defect": "most", "chemical_potentials_from_elements_at_0_K_eV": {"H": -1.01}, "in_equilibrium_with": ["elemental Ca"]}, "opposite_growth": {"chemical_potentials_from_elements_at_0_K_eV": {"H": -0.71}, "in_equilibrium_with": ["H₂ gas at 1000 K and 1 bar"], "adds_to_formation_energy_eV": 0.3}, "unpaired_electrons": {"+1": 0, "0": 1, "-1": 0}, "capture_of_a_carrier": {"charge_before": 0, "captures": "hole", "zero_phonon_line_eV": 2.74, "relaxation_energy_eV": 0.89, "mean_phonon_energy_meV": 89, "huang_rhys_factor": 10.0, "classical_barrier_to_nonradiative_capture_eV": 0.95, "emission_peak_if_radiative_eV": 1.84, "emission_width_at_300_K_eV": 0.69}}, "structure": {"cell": {"a": 5.888, "b": 3.555, "c": 6.759}, "sites": [["Ca", "4c", 0.2392, 0.25, 0.1111], ["H", "4c", 0.3557, 0.25, 0.4278], ["H", "4c", 0.4737, 0.25, 0.8238]], "relaxed_in": "r²SCAN", "starting_structure": "a measured one from the Crystallography Open Database"}, "ground_state": {"method": "r²SCAN", "program": "our DFT code", "energy_above_hull_meV_per_atom": 0, "magnetic_order": "none"}, "notes_on_the_results": {"notes": ["Charges from +1 to −1 were calculated, in a supercell of 72 atoms whose images lie 9.6 Å apart. There, at one mean-value k-point, away from Γ, VASP relaxed seven defect structures with PBEsol, and then, with r²SCAN, the best at each charge that the defect held. A relaxation stops, often at its first step in the second functional, once it is predicted to gain under 4 meV more in the first or 8 meV in the second, and that gain is counted. One that runs out of steps may have up to 50 meV left. The size correction (after Kumagai and Oba) uses a static permittivity of 10.5 to 11.1 by axis. Of two sites it is on the one that is lowest at a charge of +1, by 0.02 eV in PBEsol. Its other charges were started only there, and on another site its levels may differ.", "Aligned by the mean electrostatic potential, HSE06's valence-band top lies 0.34 eV below r²SCAN's, and its conduction-band bottom 0.21 eV above r²SCAN's, whose gap is 3.50 eV with the supercell's settings. Unless it is said below, a deep level stays put while those edges move, so its depth changes by that edge's shift.", "At a charge of +1, its 4 nearest Ca (at first 2.24 to 2.27 Å away) move about 0.15 Å outwards, and its 6 nearest H (at first 2.65 to 2.72 Å away) move about 0.15 Å inwards. At a charge of 0, with one unpaired electron and 84% of the atoms' spin on four Ca, its 4 nearest Ca (at first 2.24 to 2.27 Å away) move by under 0.05 Å on average, and its 6 nearest H (at first 2.65 to 2.72 Å away) move by under 0.05 Å on average. At a charge of −1, its 4 nearest Ca (at first 2.24 to 2.27 Å away) move about 0.05 Å inwards, and its 6 nearest H (at first 2.65 to 2.72 Å away) move about 0.05 Å outwards.", "At a charge of 0 the defect can capture a hole from the valence-band top, which frees 2.74 eV. The atoms then move, by 2.0 amu^½ Å in mass-weighted distance, and give 0.89 eV to phonons, so the emission peaks at 1.84 eV. Of that relaxation, 0.32 eV is the correction for the cell's size, mostly for the ions' polarisation beyond it. The motion and its forces are only those within the cell. By the forces that set off that motion, the phonons' mean energy is 89 meV, and so the Huang–Rhys factor is 10. That makes the band 0.66 eV wide at half its height in the cold, and 0.69 eV at 300 K. The two states' parabolas cross 0.95 eV up, which is the classical barrier to capture without light. Any error in HSE06's gap passes into these energies. Stiff modes rule the phonons' mean energy, so the Huang–Rhys factor is a lower bound. The hole is taken from its band's edge, though by this method it first traps itself in this crystal, by 0.31 eV, which would lower the zero-phonon line by as much. In our tests in GaN, this method's emission peaks were 0.15 to 0.9 eV too low.", "A separate search, for the crystal's doping limits, found this defect lower, with a formation energy at the valence-band top of 4.02 eV at a charge of −1, though perhaps on another site. So a stable charge or a level may be missing or wrong here.", "H₂ is taken as no richer than at 1000 K and 1 bar, and all else is at 0 K. With the Fermi level less than 2.32 eV above the valence-band top its energy is below zero, so it would form until it had pushed the Fermi level back.", "The level (0/−1) lies inside r²SCAN's own conduction band, and would leave the gap if it moved with that edge to HSE06's. The level (0/−1) lies so near the conduction-band bottom that the charge −1 may not be stable. HSE06 often makes so wide a gap too narrow, by a few tenths of an eV or, in the widest, by over 2 eV, so levels may lie further from one edge or both than is given, and one just inside the true gap may be missed. The edges' error also passes into the formation energies of charged states, and of those with a shallow or localised carrier.", "The remaining notes are on the crystal's structure and ground state.", "Only estimates put some other structures of this formula higher, so one may still be lower. They rest partly on a stored DFT result in VASP's r²SCAN, shifted by a fit to the scale of our DFT code's r²SCAN, and partly on a structure that a learned potential relaxed, and DFT didn't."]}, "run_times": {"this_property": ["Our DFT code, r²SCAN single point (12 atoms, 60 k-points): 5 s on 4 vCPUs (AMD EPYC).", "Our DFT code, HSE06 single point with band energies (12 atoms, 54 k-points, bands at 5 k-points): 27 s on 16 vCPUs (AMD EPYC).", "Our DFT code, r²SCAN single point with band energies (12 atoms, 160 k-points, bands at 4 k-points): 8 s on 4 vCPUs (AMD EPYC).", "Our DFT code, r²SCAN DFPT Γ-point phonons, permittivity and Born charges with their ground state (12 atoms, 60 k-points, further k-points of its own for the field's response): 12 s on 16 vCPUs (AMD EPYC).", "pydefect, finite-size charge corrections, 8 runs: 2 to 3 s each on 4 vCPUs (AMD EPYC), summing to 19 s.", "Its runs, timed or not, include those on the perfect crystal, and any on an element, but not those behind its hull of competing phases."]}}